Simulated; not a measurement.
{"formula": "SiB6", "space_group": "Pm-3m", "property": "the elastic constants, and the bulk, shear and Young's moduli", "method": {"name": "small strains, starting from the crystal as relaxed in r²SCAN", "program": "our DFT code", "run_in": "r²SCAN", "as_run": ["Our DFT code strained the relaxed crystal, in r²SCAN."], "by_quantity": ["elastic constant C₁₁, elastic constant C₁₂, elastic constant C₁₃, elastic constant C₃₃, elastic constant C₄₄, elastic constant C₆₆: r²SCAN; from a calculation that gave no moduli"], "in_general": "The cell is strained slightly along each independent direction, its atoms are relaxed, and the elastic constants are read from the stresses, in the ground state's own method and magnetic order. The moduli are Hill's means for a dense polycrystal at 0 K. They say how a perfect crystal gives at first, and nothing of when it yields or breaks. Our DFT code, VASP or ABINIT gives the forces and stresses, and our own scripts fit the constants to them. Outside our DFT code they also relax the atoms, and they correct VASP's stress for its cutoff."}, "notes": ["Our DFT code strained the relaxed crystal, in r²SCAN."], "caution": "Some of these results are doubtful; see the notes after them.", "values": {"bulk_modulus_in_GPa": null, "shear_modulus_in_GPa": null, "Young's_modulus_in_GPa": null}, "structure": {"cell": {"a": 4.13}, "sites": [["Si", "1a", 0, 0, 0], ["B", "6f", 0.2004, 0.5, 0.5]], "relaxed_in": "r²SCAN", "starting_structure": "a calculated one from the Materials Project"}, "notes_on_the_results": {"notes": ["Elastic constants in GPa (atoms relaxed under strains of about 1%): C₁₁ = 419, C₁₂ = 22.7, C₄₄ = −13.1.", "The crystal is mechanically unstable, and has no moduli: the strain ε₆ lowers its energy."], "on_the_method": {"caveats": ["The crystal is mechanically unstable, and has no moduli: the strain ε₆ lowers its energy.", "This cubic structure comes from an early report, and calculations find it mechanically unstable. Real SiB₆ is a far larger, disordered orthorhombic crystal."]}}, "run_times": {"this_calculation": ["Our DFT code, r²SCAN relaxation in a fixed cell for the elastic constants, 2 runs (7 atoms, 16×16×16 k-mesh, 5 steps): 39 to 40 s each on 16 vCPUs (Intel Xeon)."]}}